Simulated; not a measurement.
{"material": "amorphous Si₆₁Al₁₅Mg₁₃Ca₁₁ oxynitride with 45% N", "nominal_atomic_percent": {"Al": 6.31, "Ca": 4.63, "Mg": 5.47, "N": 26.06, "O": 31.85, "Si": 25.68}, "how_its_cells_were_made": "The learned potential PET-MAD-S 1.6 cooled 6 melts of about 101 atoms (starting temperature 3400 to 4200 K) at 74 to 92 K/ps, with its pressure corrected to DFT's, to 45% of their starting temperature, and then to 300 K in a few ps. VASP, in r²SCAN+rVV10 without spin, then relaxed each glass's atoms and volume at 0 K. Springs kept the hot anions from pairing. So fast a quench leaves more disorder than a real glass has, and the composition may really crystallise or unmix.", "cell": "Number 5 of 6. One cell's values scatter about the glass's.", "atoms_in_the_cell": {"Al": 7, "Ca": 4, "Mg": 6, "N": 27, "O": 32, "Si": 26}, "structure": {"method": "A learned potential's quench, last relaxed in r²SCAN+rVV10 by our DFT code.", "cubic_cell_side_angstrom": 10.804, "positions_angstrom": {"Al": [[7.34, 1.55, 0.81], [1.2, 8.04, 5.99], [4.64, 4.54, 5.22], [0.69, 10.31, 9.37], [4.57, 0.13, 4.47], [4.34, 4.43, 8.33], [10.48, 5.05, 6.4]], "Ca": [[10.25, 10.54, 2.57], [2.78, 10.46, 1.65], [8.28, 1.04, 5.63], [7.4, 4.16, 7.92]], "Mg": [[9.09, 3.54, 3.05], [9.68, 7.28, 8.7], [6.12, 5.35, 2.51], [3.64, 8.82, 9.09], [10.73, 4.35, 9.08], [6.39, 9.45, 0.05]], "N": [[9.75, 7.59, 2.72], [4.33, 7.22, 2.65], [6.85, 5.31, 0.56], [0.34, 6.01, 7.97], [10.33, 7.26, 5.54], [2.61, 7.72, 7.06], [5.68, 1.32, 5.29], [1.17, 1.51, 5.71], [3.11, 5.45, 4.57], [10.67, 0.67, 8.1], [1.76, 7.86, 4.25], [5.63, 9.83, 3.37], [8.01, 7.58, 7.57], [5.01, 3.55, 3.6], [7.67, 3.13, 4.62], [3.36, 10.13, 5.61], [0.76, 5.83, 2.89], [7.12, 9.98, 9.03], [0.8, 9.77, 0.3], [5.12, 8.63, 7.69], [8.16, 5.45, 3.48], [4.59, 7.81, 4.99], [0.45, 4.19, 4.98], [9.0, 9.79, 6.32], [6.99, 1.82, 7.64], [4.81, 3.55, 6.79], [2.08, 3.15, 3.41]], "O": [[8.88, 4.44, 9.68], [2.01, 7.64, 9.57], [4.39, 9.02, 0.37], [2.89, 5.34, 8.48], [5.7, 1.51, 0.27], [3.28, 1.16, 10.4], [1.41, 10.64, 3.63], [8.2, 1.43, 10.07], [3.8, 1.1, 3.15], [8.69, 4.99, 6.25], [0.82, 9.77, 6.18], [2.39, 10.37, 8.74], [2.31, 7.79, 1.26], [3.73, 3.04, 1.33], [5.75, 5.44, 8.78], [4.41, 1.03, 7.85], [2.03, 2.19, 8.3], [6.56, 7.66, 9.86], [6.81, 7.56, 2.65], [10.64, 8.99, 8.46], [8.36, 10.55, 3.73], [4.44, 3.32, 9.62], [7.48, 10.53, 1.29], [9.62, 4.98, 1.25], [10.63, 3.33, 7.44], [7.83, 7.87, 4.8], [8.16, 3.06, 1.28], [4.45, 6.44, 0.05], [6.19, 5.41, 5.27], [6.64, 1.47, 2.77], [10.32, 2.03, 3.48], [0.0, 7.0, 0.26]], "Si": [[0.23, 7.19, 3.91], [5.5, 8.17, 3.56], [6.24, 2.44, 4.09], [10.31, 10.07, 7.23], [6.72, 8.48, 8.28], [0.75, 2.57, 4.4], [4.02, 8.61, 6.41], [3.65, 2.71, 2.92], [5.96, 6.16, 10.21], [7.42, 0.77, 8.85], [5.42, 1.95, 6.89], [1.69, 4.75, 3.92], [1.19, 8.15, 0.13], [7.03, 10.65, 2.88], [8.28, 4.46, 0.4], [3.09, 1.04, 8.75], [10.44, 6.29, 1.72], [8.22, 7.12, 3.42], [8.75, 8.12, 6.12], [0.7, 1.95, 7.33], [1.95, 6.59, 8.2], [4.37, 2.34, 0.03], [3.92, 7.58, 1.06], [1.8, 10.73, 5.2], [7.67, 4.79, 4.97], [3.29, 7.07, 4.11]]}}, "density": {"method": "The volume that VASP's r²SCAN+rVV10 gave after the learned potential's quench.", "known_error": "It was 4% from the measured density (root mean square) in 45 oxide glasses and dense films.", "g_per_cm3": 2.79}, "thermal_conductivity": {"method": "Calculated by the harmonic theory of Allen and Feldman, in r²SCAN+rVV10 without spin, by our plane-wave PAW DFT code. That relaxed the cell's atoms again at its volume, to 0.003 eV/Å, and found its force constants by perturbation theory, at 500 eV and Γ. They were interpolated to 4×4×4 wavevectors, with the long-ranged forces of the Born charges. A mode's diffusivity sums its couplings to the others by the heat flux, and we gave that sum's delta function a Gaussian's standard deviation of 1.5 meV, which is four spacings of the lower half of the modes. The modes have Bose–Einstein statistics, and the structure is frozen at every temperature. Anharmonicity, the long free paths of sound waves, any electrons' heat and a film's interfaces are left out.", "known_error": "It usually reads low, and it failed its check on films. For about 55 bulk oxide glasses at room temperature, it gave a median 0.8 of the measured value, and 0.65 to 1.1 for eight in ten. About a quarter of those were measured as diffusivities, which we multiplied by our own heat capacities. For 19 oxide and nitride films the median was 0.8 too, but that range was 0.5 to 1.6, and it predicted the changes between one laboratory's films no better than assuming none. In–Zn and In–Ga–Zn oxides read 0.45 to 0.75, and no oxide of Hf or Zr could be checked. Other temperatures are nearly unchecked, and the cold values can be much lower still, as Si₃N₄'s was at 100 K.", "cautions": ["Some of these results are doubtful; see the notes after them."], "at_300_k_w_per_m_k": 1.07, "along_x_y_and_z_at_300_k_w_per_m_k": [1.02, 1.07, 1.13], "by_temperature_w_per_m_k": {"100 K": 0.466, "150 K": 0.695, "200 K": 0.86, "250 K": 0.981, "300 K": 1.07, "400 K": 1.19, "500 K": 1.26, "600 K": 1.3}, "notes_on_the_results": {"cautions": ["In this cell, some interpolated modes away from Γ are imaginary, and are left out.", "In this cell, halving or doubling the Gaussian changes the value at 100 K by 10%."]}}, "dielectric_response": {"method": "Perturbation theory in r²SCAN+rVV10 by our DFT code, on a shifted 2×2×2 mesh, with the ions' part from the harmonic modes at Γ. One soft mode can dominate that part in a cell.", "known_error": "These weren't themselves checked against measurements. In 356 oxide cells both constants were a median 2% above those of a method in VASP, whose static constant erred by about 25% against measured oxides. That one was 1.6 to 1.8 times too high for five of nine films with much La or Zr, and only 0.4 to 0.6 of the four highest measured constants, those of Nb₂O₅, SrTa₂O₆, LaLuO₃ and a bismuth borate.", "electronic_dielectric_constant": 3.17, "static_dielectric_constant": 9.35, "mean_born_charges_e": {"Al": 2.66, "Ca": 2.44, "Mg": 2.08, "N": -2.22, "O": -1.91, "Si": 3.08}}, "run_times": ["r²SCAN+rVV10 relaxation, perturbation theory with a field and Allen–Feldman sums in our DFT code (102 atoms): 396 s on 16 vCPUs (AMD EPYC)."]}